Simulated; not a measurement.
{"material": "Ge/Si₀.₁₈₇₅Ge₀.₈₁₂₅ on Ge(110)", "family": "junctions of silicon, germanium and tin", "design": {"substrate": "Ge", "face": "110", "first": "Ge", "second": "Si0.1875Ge0.8125"}, "junction": "Ge/Si₀.₁₈₇₅Ge₀.₈₁₂₅ on Ge(110)", "substrate": "Ge", "face": "110", "method": "VASP. Each layer is strained to the substrate's lattice and relaxed in r²SCAN+rVV10. Its band edges are HSE06's, plus the shift that spin–orbit coupling gives the valence edge in r²SCAN. A superlattice of the two, relaxed in r²SCAN, lines them up. An alloy's conduction edge is the centre of its lowest unfolded valley. Its valence edge comes from the centre of its cell's three top levels, split again by the standard three-band formula, with its parents' calculated splitting under this strain and the cell's own strength of spin–orbit coupling.", "check_against_measurements": {"summary": "Against 19 measured junctions on (001), the barrier for holes missed by 0.10 eV on average, which passed narrowly. Most were measured by only one laboratory each, 17 have pure silicon as one side, and only three differ in tin, by up to 10%. The four barriers for electrons all join silicon to alloys with at most 35% germanium, so those in germanium-rich or tin alloys are unchecked, as are junctions of germanium with its tin alloys, the (110) face and the gaps.", "properties": {"barrier for holes": {"bar": "met", "least_change_taken_as_resolved": "0.2 eV"}, "barrier for electrons": {"bar": "missed, with only four measured junctions against the six needed, though those were 0.05 eV off on average", "least_change_taken_as_resolved": "0.2 eV"}}}, "limits": "The atoms are at rest and the interfaces abrupt. Each layer is taken as coherent and uniform, whether or not it could be grown so. This method's gaps are mostly too small, by up to about 0.3 eV in cubic III–V compounds, 0.5 in cubic II–VI ones and 0.9 in ZnO, so it can close a narrow gap that is really open. Against the centre of the top levels in cells of 256 atoms, in r²SCAN without spin–orbit coupling, an alloy's valence edge was mostly within 0.04 eV, but up to 0.12 too low in alloys of very unlike anions, whose highest, partly localised level lay up to 0.18 above it. The small cell also mixes the valleys, so the conduction edge can lie 0.3 eV above the cell's lowest level, and is then uncertain by about 0.1.", "definition": "A barrier is the step in energy that a carrier meets in passing from the first layer into the second, as the mean of the superlattice's two interfaces. For electrons it is the second layer's conduction edge less the first's, and for holes the first layer's valence edge less the second's.", "barriers_eV": {"HSE06": {"electrons": -0.041, "holes": 0.092}, "HSE06 with spin–orbit coupling": {"electrons": -0.041, "holes": 0.129}}, "alignment_as_calculated": "of type II, with electrons in the second layer and holes in the first, whose edges lie 0.68 eV apart, though its smaller barrier is near enough to zero for the method's error to change the type", "first_layer": {"material": "Ge", "cell": "four atoms", "unstrained_a_by_Vegards_law_A": 5.65, "mean_strain_in_plane_percent": 0.0, "strain_along_growth_axis_percent": -0.0, "mean_tensile_stress_in_plane_GPa": -0.1, "mean_bond_lengths_A": {"Ge–Ge": 2.447}, "band_gap_eV": {"HSE06": 0.812, "HSE06 with spin–orbit coupling": 0.716}, "HSE06_valleys_above_conduction_edge_eV": {"L": [-0.0, -0.0, 0.0, 0.0], "Γ": [0.09], "Δ": [0.24, 0.24, 0.24], "X": [0.44, 0.44, 0.44]}, "r2SCAN_splitting_of_top_two_valence_bands_eV": 0.0, "structure_before_relaxing": {"cell_A": [[3.995, 0.0, 0.0], [0.0, 5.65, 0.0], [0.0, 0.0, 3.995]], "symbols": ["Ge", "Ge", "Ge", "Ge"], "positions_A": [[0.0, 0.0, 0.999], [0.0, 1.412, 2.996], [1.998, 2.825, 2.996], [1.998, 4.238, 0.999]]}, "structure_after_relaxing": {"cell_A": [[3.995, 0.0, 0.0], [0.0, 5.65, 0.0], [0.0, 0.0, 3.995]], "symbols": ["Ge", "Ge", "Ge", "Ge"], "positions_A": [[0.0, 0.0, 0.999], [0.0, 1.412, 2.996], [1.998, 2.825, 2.996], [1.998, 4.238, 0.999]]}}, "second_layer": {"material": "Si0.1875Ge0.8125", "cell": "one special quasirandom structure of 32 atoms", "unstrained_a_by_Vegards_law_A": 5.609, "mean_strain_in_plane_percent": 0.73, "strain_along_growth_axis_percent": -0.42, "mean_tensile_stress_in_plane_GPa": 1.5, "mean_bond_lengths_A": {"Ge–Ge": 2.452, "Si–Ge": 2.414, "Si–Si": 2.372}, "band_gap_eV": {"HSE06": 0.863, "HSE06 with spin–orbit coupling": 0.804}, "HSE06_valleys_above_conduction_edge_eV": {"L": [0.0, 0.01, 0.14, 0.13], "Δ": [0.12, 0.12, 0.14], "X": [0.24, 0.24, 0.22], "Γ": [0.43]}, "splitting_of_top_two_valence_bands_from_its_parents_under_this_strain_eV": 0.063, "small_cells_own_highest_level_above_the_valence_edge_eV": 0.006, "structure_before_relaxing": {"cell_A": [[7.99, 0.0, 0.0], [0.0, 11.3, 0.0], [0.0, 0.0, 7.898]], "symbols": ["Ge", "Ge", "Si", "Ge", "Ge", "Si", "Ge", "Ge", "Si", "Ge", "Ge", "Ge", "Ge", "Ge", "Ge", "Ge", "Ge", "Ge", "Ge", "Ge", "Ge", "Ge", "Si", "Ge", "Si", "Ge", "Ge", "Ge", "Ge", "Si", "Ge", "Ge"], "positions_A": [[0.0, 0.0, 0.987], [0.0, 1.412, 2.962], [1.998, 2.825, 2.962], [1.998, 4.238, 0.987], [0.0, 0.0, 4.936], [0.0, 1.412, 6.911], [1.998, 2.825, 6.911], [1.998, 4.238, 4.936], [0.0, 5.65, 0.987], [0.0, 7.062, 2.962], [1.998, 8.475, 2.962], [1.998, 9.888, 0.987], [0.0, 5.65, 4.936], [0.0, 7.062, 6.911], [1.998, 8.475, 6.911], [1.998, 9.888, 4.936], [3.995, 0.0, 0.987], [3.995, 1.412, 2.962], [5.993, 2.825, 2.962], [5.993, 4.238, 0.987], [3.995, 0.0, 4.936], [3.995, 1.412, 6.911], [5.993, 2.825, 6.911], [5.993, 4.238, 4.936], [3.995, 5.65, 0.987], [3.995, 7.062, 2.962], [5.993, 8.475, 2.962], [5.993, 9.888, 0.987], [3.995, 5.65, 4.936], [3.995, 7.062, 6.911], [5.993, 8.475, 6.911], [5.993, 9.888, 4.936]]}, "structure_after_relaxing": {"cell_A": [[7.99, 0.0, 0.0], [0.0, 11.3, 0.0], [0.0, 0.0, 7.899]], "symbols": ["Ge", "Ge", "Si", "Ge", "Ge", "Si", "Ge", "Ge", "Si", "Ge", "Ge", "Ge", "Ge", "Ge", "Ge", "Ge", "Ge", "Ge", "Ge", "Ge", "Ge", "Ge", "Si", "Ge", "Si", "Ge", "Ge", "Ge", "Ge", "Si", "Ge", "Ge"], "positions_A": [[-0.001, 0.026, 0.956], [0.027, 1.447, 2.958], [2.0, 2.842, 2.952], [1.998, 4.265, 1.004], [-0.001, 0.026, 4.968], [-0.026, 1.444, 6.916], [1.97, 2.81, 6.92], [1.999, 4.217, 4.918], [0.001, 5.633, 0.985], [-0.004, 7.036, 2.934], [1.993, 8.464, 2.955], [1.996, 9.898, 0.975], [0.001, 5.631, 4.938], [0.005, 7.037, 6.939], [2.026, 8.435, 6.92], [1.996, 9.886, 4.95], [3.994, 0.009, 0.987], [3.967, 1.448, 2.958], [5.989, 2.841, 2.953], [5.994, 4.266, 0.952], [3.994, 0.009, 4.937], [4.023, 1.446, 6.916], [6.019, 2.813, 6.922], [5.993, 4.217, 4.972], [3.996, 5.649, 0.958], [3.999, 7.037, 2.936], [5.997, 8.464, 2.955], [5.993, 9.898, 0.984], [3.996, 5.648, 4.969], [3.991, 7.036, 6.939], [5.965, 8.436, 6.92], [5.992, 9.885, 4.941]]}}, "superlattice_before_relaxing": {"cell_A": [[7.99, 0.0, 0.0], [0.0, 11.3, 0.0], [0.0, 0.0, 31.779]], "symbols": ["Ge", "Ge", "Ge", "Ge", "Ge", "Ge", "Ge", "Ge", "Ge", "Ge", "Ge", "Ge", "Ge", "Ge", "Ge", "Ge", "Ge", "Ge", "Ge", "Ge", "Ge", "Ge", "Ge", "Ge", "Ge", "Ge", "Ge", "Ge", "Ge", "Ge", "Ge", "Ge", "Ge", "Ge", "Ge", "Ge", "Ge", "Ge", "Ge", "Ge", "Ge", "Ge", "Ge", "Ge", "Ge", "Ge", "Ge", "Ge", "Ge", "Ge", "Ge", "Ge", "Ge", "Ge", "Ge", "Ge", "Ge", "Ge", "Ge", "Ge", "Ge", "Ge", "Ge", "Ge", "Ge", "Ge", "Si", "Ge", "Ge", "Si", "Ge", "Ge", "Si", "Ge", "Ge", "Ge", "Ge", "Ge", "Ge", "Ge", "Ge", "Ge", "Ge", "Ge", "Ge", "Ge", "Si", "Ge", "Si", "Ge", "Ge", "Ge", "Ge", "Si", "Ge", "Ge", "Ge", "Ge", "Si", "Ge", "Ge", "Si", "Ge", "Ge", "Si", "Ge", "Ge", "Ge", "Ge", "Ge", "Ge", "Ge", "Ge", "Ge", "Ge", "Ge", "Ge", "Ge", "Si", "Ge", "Si", "Ge", "Ge", "Ge", "Ge", "Si", "Ge", "Ge"], "positions_A": [[7.99, 0.0, 0.999], [7.99, 1.412, 2.996], [1.998, 2.825, 2.996], [1.998, 4.238, 0.999], [7.99, 0.0, 4.994], [7.99, 1.412, 6.992], [1.998, 2.825, 6.992], [1.998, 4.238, 4.994], [7.99, 0.0, 8.989], [7.99, 1.412, 10.987], [1.998, 2.825, 10.987], [1.998, 4.238, 8.989], [7.99, 0.0, 12.984], [7.99, 1.412, 14.982], [1.998, 2.825, 14.982], [1.998, 4.238, 12.984], [7.99, 5.65, 0.999], [7.99, 7.062, 2.996], [1.998, 8.475, 2.996], [1.998, 9.888, 0.999], [7.99, 5.65, 4.994], [7.99, 7.062, 6.992], [1.998, 8.475, 6.992], [1.998, 9.888, 4.994], [7.99, 5.65, 8.989], [7.99, 7.062, 10.987], [1.998, 8.475, 10.987], [1.998, 9.888, 8.989], [7.99, 5.65, 12.984], [7.99, 7.062, 14.982], [1.998, 8.475, 14.982], [1.998, 9.888, 12.984], [3.995, 0.0, 0.999], [3.995, 1.412, 2.996], [5.993, 2.825, 2.996], [5.993, 4.238, 0.999], [3.995, 0.0, 4.994], [3.995, 1.412, 6.992], [5.993, 2.825, 6.992], [5.993, 4.238, 4.994], [3.995, 0.0, 8.989], [3.995, 1.412, 10.987], [5.993, 2.825, 10.987], [5.993, 4.238, 8.989], [3.995, 0.0, 12.984], [3.995, 1.412, 14.982], [5.993, 2.825, 14.982], [5.993, 4.238, 12.984], [3.995, 5.65, 0.999], [3.995, 7.062, 2.996], [5.993, 8.475, 2.996], [5.993, 9.888, 0.999], [3.995, 5.65, 4.994], [3.995, 7.062, 6.992], [5.993, 8.475, 6.992], [5.993, 9.888, 4.994], [3.995, 5.65, 8.989], [3.995, 7.062, 10.987], [5.993, 8.475, 10.987], [5.993, 9.888, 8.989], [3.995, 5.65, 12.984], [3.995, 7.062, 14.982], [5.993, 8.475, 14.982], [5.993, 9.888, 12.984], [7.989, 0.026, 16.937], [0.027, 1.447, 18.939], [2.0, 2.842, 18.932], [1.998, 4.265, 16.985], [7.989, 0.026, 20.949], [7.964, 1.444, 22.897], [1.97, 2.81, 22.901], [1.999, 4.217, 20.899], [0.001, 5.633, 16.966], [7.986, 7.036, 18.914], [1.993, 8.464, 18.935], [1.996, 9.898, 16.956], [0.001, 5.631, 20.918], [0.005, 7.037, 22.92], [2.026, 8.435, 22.901], [1.996, 9.886, 20.931], [3.994, 0.009, 16.968], [3.967, 1.448, 18.938], [5.989, 2.841, 18.934], [5.994, 4.266, 16.932], [3.994, 0.009, 20.917], [4.023, 1.446, 22.896], [6.019, 2.813, 22.902], [5.993, 4.217, 20.953], [3.996, 5.649, 16.938], [3.999, 7.037, 18.916], [5.997, 8.464, 18.935], [5.993, 9.898, 16.964], [3.996, 5.648, 20.95], [3.991, 7.036, 22.92], [5.965, 8.436, 22.901], [5.992, 9.885, 20.922], [7.989, 0.026, 24.836], [0.027, 1.447, 26.838], [2.0, 2.842, 26.832], [1.998, 4.265, 24.884], [7.989, 0.026, 28.848], [7.964, 1.444, 30.796], [1.97, 2.81, 30.8], [1.999, 4.217, 28.798], [0.001, 5.633, 24.865], [7.986, 7.036, 26.814], [1.993, 8.464, 26.834], [1.996, 9.898, 24.855], [0.001, 5.631, 28.817], [0.005, 7.037, 30.819], [2.026, 8.435, 30.8], [1.996, 9.886, 28.83], [3.994, 0.009, 24.867], [3.967, 1.448, 26.837], [5.989, 2.841, 26.833], [5.994, 4.266, 24.832], [3.994, 0.009, 28.817], [4.023, 1.446, 30.796], [6.019, 2.813, 30.801], [5.993, 4.217, 28.852], [3.996, 5.649, 24.838], [3.999, 7.037, 26.815], [5.997, 8.464, 26.835], [5.993, 9.898, 24.864], [3.996, 5.648, 28.849], [3.991, 7.036, 30.819], [5.965, 8.436, 30.8], [5.992, 9.885, 28.821]]}, "superlattice_after_relaxing": {"cell_A": [[7.99, 0.0, 0.0], [0.0, 11.3, 0.0], [0.0, 0.0, 31.779]], "symbols": ["Ge", "Ge", "Ge", "Ge", "Ge", "Ge", "Ge", "Ge", "Ge", "Ge", "Ge", "Ge", "Ge", "Ge", "Ge", "Ge", "Ge", "Ge", "Ge", "Ge", "Ge", "Ge", "Ge", "Ge", "Ge", "Ge", "Ge", "Ge", "Ge", "Ge", "Ge", "Ge", "Ge", "Ge", "Ge", "Ge", "Ge", "Ge", "Ge", "Ge", "Ge", "Ge", "Ge", "Ge", "Ge", "Ge", "Ge", "Ge", "Ge", "Ge", "Ge", "Ge", "Ge", "Ge", "Ge", "Ge", "Ge", "Ge", "Ge", "Ge", "Ge", "Ge", "Ge", "Ge", "Ge", "Ge", "Si", "Ge", "Ge", "Si", "Ge", "Ge", "Si", "Ge", "Ge", "Ge", "Ge", "Ge", "Ge", "Ge", "Ge", "Ge", "Ge", "Ge", "Ge", "Ge", "Si", "Ge", "Si", "Ge", "Ge", "Ge", "Ge", "Si", "Ge", "Ge", "Ge", "Ge", "Si", "Ge", "Ge", "Si", "Ge", "Ge", "Si", "Ge", "Ge", "Ge", "Ge", "Ge", "Ge", "Ge", "Ge", "Ge", "Ge", "Ge", "Ge", "Ge", "Si", "Ge", "Si", "Ge", "Ge", "Ge", "Ge", "Si", "Ge", "Ge"], "positions_A": [[7.983, 0.016, 0.965], [7.99, 1.41, 2.982], [2.0, 2.826, 2.992], [1.999, 4.237, 0.992], [7.991, -0.002, 4.984], [7.991, 1.411, 6.985], [1.998, 2.824, 6.991], [1.998, 4.235, 4.992], [7.99, -0.001, 8.984], [7.99, 1.406, 10.986], [1.998, 2.821, 10.989], [1.998, 4.234, 8.992], [7.989, -0.002, 12.989], [7.991, 1.43, 14.978], [1.998, 2.845, 14.988], [1.997, 4.241, 12.982], [7.985, 5.638, 1.0], [7.989, 7.056, 2.995], [1.996, 8.475, 2.988], [1.997, 9.896, 0.995], [7.992, 5.649, 4.995], [7.991, 7.059, 6.996], [1.997, 8.472, 6.991], [1.998, 9.881, 4.992], [7.991, 5.648, 8.995], [7.991, 7.064, 10.99], [1.997, 8.477, 10.984], [1.998, 9.886, 8.986], [7.989, 5.652, 12.987], [7.992, 7.036, 15.009], [1.997, 8.458, 14.979], [1.998, 9.881, 12.987], [4.001, 0.001, 1.009], [3.996, 1.41, 3.004], [5.991, 2.825, 2.987], [5.994, 4.21, 0.966], [3.995, -0.004, 4.998], [3.995, 1.411, 6.993], [5.993, 2.825, 6.985], [5.993, 4.238, 4.986], [3.995, -0.002, 8.988], [3.996, 1.407, 10.986], [5.993, 2.821, 10.983], [5.993, 4.234, 8.987], [3.996, -0.002, 12.985], [3.994, 1.429, 14.97], [5.992, 2.845, 14.982], [5.993, 4.239, 12.975], [4.002, 5.653, 0.956], [3.997, 7.056, 2.974], [5.995, 8.473, 2.997], [5.993, 9.882, 0.999], [3.995, 5.65, 4.982], [3.995, 7.059, 6.988], [5.993, 8.472, 6.993], [5.993, 9.883, 4.995], [3.995, 5.648, 8.991], [3.995, 7.064, 10.99], [5.993, 8.476, 10.986], [5.993, 9.886, 8.989], [3.996, 5.652, 12.991], [3.993, 7.037, 15.016], [5.993, 8.459, 14.99], [5.993, 9.877, 12.991], [7.996, 0.012, 16.969], [0.028, 1.449, 18.952], [1.999, 2.842, 18.937], [1.997, 4.267, 16.994], [7.988, 0.028, 20.96], [7.963, 1.446, 22.905], [1.969, 2.811, 22.903], [1.999, 4.218, 20.902], [0.005, 5.645, 16.965], [7.987, 7.042, 18.915], [1.995, 8.465, 18.94], [1.997, 9.89, 16.956], [-0.0, 5.632, 20.917], [0.005, 7.04, 22.917], [2.026, 8.437, 22.902], [1.996, 9.89, 20.933], [3.988, 0.01, 16.955], [3.966, 1.449, 18.93], [5.991, 2.841, 18.941], [5.992, 4.293, 16.965], [3.995, 0.013, 20.914], [4.023, 1.447, 22.897], [6.02, 2.814, 22.909], [5.993, 4.216, 20.961], [3.99, 5.646, 16.979], [3.998, 7.042, 18.937], [5.995, 8.466, 18.932], [5.993, 9.904, 16.962], [3.996, 5.647, 20.962], [3.991, 7.039, 22.925], [5.964, 8.438, 22.901], [5.992, 9.888, 20.921], [7.989, 0.028, 24.841], [0.028, 1.452, 26.839], [2.0, 2.847, 26.83], [1.997, 4.269, 24.883], [7.99, 0.027, 28.844], [7.963, 1.429, 30.799], [1.969, 2.793, 30.795], [1.999, 4.214, 28.801], [0.0, 5.635, 24.861], [7.986, 7.034, 26.809], [1.993, 8.463, 26.836], [1.996, 9.899, 24.857], [0.001, 5.631, 28.814], [0.003, 7.062, 30.793], [2.027, 8.45, 30.802], [1.997, 9.891, 28.828], [3.994, 0.011, 24.87], [3.966, 1.454, 26.838], [5.989, 2.846, 26.837], [5.994, 4.269, 24.835], [3.993, 0.012, 28.814], [4.024, 1.432, 30.806], [6.02, 2.795, 30.801], [5.993, 4.217, 28.861], [3.995, 5.651, 24.837], [3.999, 7.035, 26.811], [5.996, 8.462, 26.834], [5.992, 9.899, 24.865], [3.995, 5.648, 28.843], [3.994, 7.06, 30.787], [5.964, 8.45, 30.792], [5.992, 9.895, 28.814]]}, "run_times": ["r²SCAN+rVV10 relaxation of a strained layer in VASP, 2 runs (4 to 32 atoms): 65 to 2,479 s each on 16 vCPUs (Intel Xeon).", "r²SCAN and HSE06 levels of a strained layer in VASP, 2 runs (4 to 32 atoms): 246 to 3,248 s each on 16 vCPUs (AMD EPYC, Intel Xeon).", "r²SCAN levels of a strained layer, without and with spin–orbit coupling, in VASP, 2 runs (4 to 32 atoms): 62 to 1,038 s each on 16 vCPUs (Intel Xeon).", "r²SCAN relaxation of the superlattice in VASP (128 atoms): 1,258 s on 60 vCPUs (AMD EPYC)."]}